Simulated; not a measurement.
{"material": "amorphous SiO₂/largely crystalline HfO₂ with an oxide layer of 50% Cs and 50% Sc", "family": "dipole layers between amorphous silica and largely crystalline hafnia", "design": {"dopant": "Cs", "codopant": "Sc", "share": 50}, "added_cations_1e14_per_cm2": {"Cs": 3.63, "Sc": 3.63}, "method": "Learned potentials made this structure. NEP89 quenched the two films, and PET-MAD relaxed them, and then, with every mass set to 25 u, melted the middle of the stack at 5000 K, held it at 3200 K for 4.5 ps, cooled it to 1400 K in 9 ps and then to 100 K, and relaxed it. r²SCAN at 500 eV (PAW, Γ point, dipole correction) then relaxed it for up to 12 steps, towards 0.12 eV/Å. Atoms tagged 0 stayed where the potentials put them, and those tagged 2 moved as one body. The undoped stacks' and crystalline oxides' values were calculated beforehand in the DFT code, with the same PAW files. A threshold shift is the vacuum step of a blank, which is the same stack with a layer of HfO₂, less this stack's.", "check_against_measurements": "This method missed its check: for six elements, differences between mean shifts were 0.32 V off, where 0.25 was allowed and predicting no change gives 0.44. That supports a large change's direction, and not its size. The other quantities are unchecked. No measured shift was compared for Cs. Measured with Sc alone, in other stacks: −0.05 V for a whole film of its oxide, with fixed charge taken out (Adachi et al., ECS Transactions 11(4), 157, 2007).", "limits": "There is no silicon channel, gate metal or fixed charge, and the layer was put at the interface by hand. The potentials have no explicit long-range electrostatics. PET-MAD's energies favour large dipoles more than r²SCAN's do, so it probably exaggerates differences between layers. The slab's free faces can set its gap. The melt's height is fixed by an assumed volume for each oxide, which the added thickness mostly repeats.", "note": "This is one small glass. Its step scatters from glass to glass by 0.6 to 1.2 V, depending on the layer, so only the mean of many is a prediction. A state's shares are as the DFT code divides it among the atoms, and another division would give other shares.", "zero_of_the_shifts": "The blank only adds HfO₂ to HfO₂, which should shift nothing, yet its vacuum step lies 0.26 ± 0.05 V from that of the stack with no layer, for an unknown cause. So the zero of these shifts is unsure by about that much, and those from the blank were mostly more negative than the measured ones.", "threshold_shift_of_all_cells_V": {"mean": -1.004, "standard_error": 0.094, "cells": 127, "mean_from_the_stack_with_no_layer": -0.738}, "r2SCAN": {"vacuum_step_hafnia_less_silica_eV": -0.083, "slab_gap_eV": 3.776, "highest_filled_state_shares": {"O": 0.95, "Si": 0.0, "Hf": 0.04, "Sc": 0.02, "Cs": 0.0}, "lowest_empty_state_shares": {"O": 0.65, "Si": 0.32, "Hf": 0.0, "Sc": 0.01, "Cs": 0.02}, "threshold_shift_V": -1.739, "largest_force_left_eV_per_angstrom": 0.085, "dopants": {"Cs": {"effective_coordination_number": 6.75, "oxygen_bond_angstrom": 3.096, "share_of_its_oxygens_on_Si": 0.69, "share_of_its_oxygens_on_Hf": 0.38}, "Sc": {"effective_coordination_number": 4.95, "oxygen_bond_angstrom": 2.069, "share_of_its_oxygens_on_Si": 0.28, "share_of_its_oxygens_on_Hf": 0.78}}, "Si_O_Si_bridges": 44, "oxygens_on_one_Si": 8, "O_O_bonds": 0}, "structure_from_the_learned_potentials": {"cell_angstrom": [10.5, 10.5, 29.0], "elements": "O O Si O O O O O O Si Si Si Si O O Si O Si O O O Si Si O O Si O O Si O O O O Si O Si Si O O Si O O O O O O O O Si O O O Si O O O O Si Si Si Si O Si Si O O O O O Si O O Hf O O Hf O Hf Hf O O O Hf Hf O O Hf O Hf O Hf O O O Hf O Hf O O O O O Hf O O O O O O O O O O O O O O O O Hf O O Hf Hf O O O Hf O O Hf Hf O O O Hf O O Hf Hf O Hf Hf Hf O O Sc O O O O Cs Cs Sc Cs Cs Sc O Sc O", "tags": "1100100101001000111011101110101010011110011010010110010101100001001110102121212121212111222222121111122122221112111121111112112222112222122121221111111111111111", "positions_angstrom": [[8.778, 2.997, 12.464], [4.351, 8.389, 9.643], [0.344, 5.976, 5.955], [9.718, 9.804, 5.144], [4.726, 4.621, 10.196], [4.152, 6.838, 7.642], [7.251, 0.693, 5.028], [2.043, 2.702, 9.818], [0.529, 8.757, 7.262], [7.08, 9.875, 11.07], [0.458, 9.596, 8.634], [3.5, 6.407, 6.215], [7.889, 4.762, 10.198], [6.832, 5.11, 6.505], [0.654, 3.058, 7.687], [5.507, 4.121, 6.373], [6.996, 10.204, 9.501], [9.88, 8.609, 11.17], [7.871, 5.719, 8.885], [6.113, 8.684, 7.648], [2.264, 1.018, 11.664], [5.439, 3.383, 9.506], [2.232, 2.624, 11.497], [4.323, 5.068, 5.758], [0.459, 9.69, 11.862], [1.916, 10.002, 11.222], [6.162, 3.072, 12.672], [5.189, 3.599, 7.881], [0.744, 2.092, 8.989], [5.562, 2.706, 5.501], [0.821, 3.276, 12.046], [8.28, 10.356, 7.231], [7.025, 0.804, 11.799], [6.818, 10.139, 7.914], [4.544, 0.043, 5.111], [4.625, 0.404, 14.7], [5.668, 1.659, 11.994], [5.846, 8.969, 11.627], [9.807, 8.952, 9.539], [5.759, 1.071, 5.665], [3.595, 9.379, 7.262], [7.284, 5.132, 11.724], [5.051, 2.036, 10.484], [9.48, 6.137, 6.885], [4.796, 0.79, 13.062], [8.721, 3.647, 7.235], [3.735, 7.748, 5.253], [1.788, 9.537, 9.651], [0.486, 8.895, 5.628], [10.056, 2.036, 10.126], [10.27, 7.173, 11.614], [1.92, 6.02, 6.433], [4.563, 8.34, 8.066], [9.466, 4.476, 10.465], [1.916, 9.595, 5.183], [7.075, 3.43, 9.743], [0.292, 7.362, 5.059], [4.415, 8.297, 11.257], [7.538, 3.954, 12.947], [8.717, 0.44, 5.76], [3.476, 9.358, 5.634], [0.119, 4.393, 5.476], [10.071, 3.192, 6.47], [9.894, 3.152, 11.31], [9.642, 1.796, 5.758], [0.574, 0.648, 8.258], [3.136, 9.131, 11.825], [2.392, 3.205, 16.707], [7.76, 4.529, 14.402], [8.234, 5.179, 7.372], [8.389, 9.124, 11.6], [5.866, 0.78, 7.261], [6.577, 5.987, 22.446], [7.874, 9.472, 17.987], [4.829, 7.1, 22.154], [6.391, 7.23, 18.383], [6.576, 4.614, 23.918], [3.009, 1.89, 18.023], [1.33, 3.323, 23.546], [0.126, 8.639, 19.583], [3.079, 4.614, 23.916], [6.538, 5.897, 20.347], [8.329, 8.573, 23.541], [3.058, 5.19, 17.366], [1.331, 9.828, 21.959], [4.79, 4.127, 16.573], [8.367, 5.162, 19.637], [9.773, 0.53, 20.224], [3.077, 5.987, 22.443], [3.078, 9.864, 23.918], [10.078, 0.74, 22.442], [10.078, 4.616, 23.918], [3.079, 2.173, 23.972], [6.579, 7.423, 23.97], [1.343, 10.364, 19.705], [1.33, 4.578, 21.962], [1.536, 7.129, 19.406], [10.315, 5.818, 20.344], [5.074, 4.929, 14.117], [9.606, 3.449, 19.627], [5.169, 8.963, 17.91], [8.327, 4.578, 21.963], [8.329, 3.323, 23.545], [4.831, 0.971, 18.216], [10.079, 2.175, 23.97], [3.078, 7.422, 23.968], [4.829, 1.852, 22.155], [10.079, 7.426, 23.969], [2.408, 7.225, 17.478], [6.442, 8.532, 20.062], [8.384, 7.155, 19.093], [8.327, 9.828, 21.958], [6.359, 6.964, 16.39], [1.318, 2.058, 19.196], [3.391, 3.607, 19.169], [2.802, 8.745, 19.561], [8.328, 7.102, 22.154], [3.145, 0.642, 20.367], [7.807, 1.679, 17.759], [6.482, 0.247, 17.323], [2.605, 5.309, 15.422], [6.766, 0.588, 20.284], [8.176, 1.915, 19.656], [6.578, 0.737, 22.445], [1.23, 5.17, 18.339], [2.068, 0.037, 17.745], [10.078, 9.866, 23.911], [1.33, 8.573, 23.542], [4.828, 9.825, 21.96], [1.33, 1.854, 22.155], [8.426, 9.046, 19.849], [1.118, 3.979, 19.906], [4.829, 4.576, 21.96], [6.579, 2.173, 23.971], [6.579, 9.864, 23.916], [4.829, 8.571, 23.544], [2.808, 5.866, 20.38], [8.328, 1.854, 22.154], [3.078, 0.737, 22.446], [3.704, 3.722, 14.921], [1.328, 7.103, 22.153], [5.104, 4.461, 19.884], [10.078, 5.988, 22.446], [4.829, 3.322, 23.544], [4.784, 5.899, 18.486], [3.305, 3.449, 12.404], [4.817, 9.847, 19.876], [6.136, 0.215, 15.363], [7.582, 5.055, 17.803], [4.255, 6.848, 11.89], [3.942, 1.738, 15.284], [9.982, 3.345, 16.27], [7.576, 8.148, 14.235], [3.307, 9.006, 17.165], [1.705, 7.56, 14.01], [1.717, 5.982, 9.723], [4.795, 4.983, 12.144], [3.762, 9.616, 15.21], [6.482, 5.085, 16.015], [6.804, 3.409, 19.875]]}, "structure_after_r2SCAN": {"cell_angstrom": [10.5, 10.5, 29.0], "elements": "O O Si O O O O O O Si Si Si Si O O Si O Si O O O Si Si O O Si O O Si O O O O Si O Si Si O O Si O O O O O O O O Si O O O Si O O O O Si Si Si Si O Si Si O O O O O Si O O Hf O O Hf O Hf Hf O O O Hf Hf O O Hf O Hf O Hf O O O Hf O Hf O O O O O Hf O O O O O O O O O O O O O O O O Hf O O Hf Hf O O O Hf O O Hf Hf O O O Hf O O Hf Hf O Hf Hf Hf O O Sc O O O O Cs Cs Sc Cs Cs Sc O Sc O", "tags": "1100100101001000111011101110101010011110011010010110010101100001001110102121212121212111222222121111122122221112111121111112112222112222122121221111111111111111", "positions_angstrom": [[8.651, 3.002, 12.39], [4.298, 8.454, 9.623], [0.344, 5.976, 5.955], [9.718, 9.804, 5.144], [4.718, 4.635, 10.122], [4.152, 6.838, 7.642], [7.251, 0.693, 5.028], [1.978, 2.717, 9.817], [0.529, 8.757, 7.262], [6.988, 9.847, 11.082], [0.458, 9.596, 8.634], [3.5, 6.407, 6.215], [7.865, 4.795, 10.158], [6.832, 5.11, 6.505], [0.654, 3.058, 7.687], [5.507, 4.121, 6.373], [6.954, 10.2, 9.507], [9.768, 8.598, 11.074], [7.848, 5.758, 8.855], [6.113, 8.684, 7.648], [2.086, 1.026, 11.647], [5.443, 3.391, 9.472], [2.116, 2.629, 11.485], [4.323, 5.068, 5.758], [0.338, 9.66, 11.811], [1.812, 9.996, 11.225], [6.059, 3.103, 12.531], [5.189, 3.599, 7.881], [0.698, 2.09, 8.986], [5.562, 2.706, 5.501], [0.704, 3.256, 12.046], [8.28, 10.356, 7.231], [6.922, 0.782, 11.807], [6.818, 10.139, 7.914], [4.544, 0.043, 5.111], [4.277, 0.528, 14.402], [5.582, 1.686, 11.867], [5.749, 8.956, 11.635], [9.72, 9.036, 9.476], [5.759, 1.071, 5.665], [3.595, 9.379, 7.262], [7.22, 5.177, 11.638], [5.029, 2.025, 10.342], [9.48, 6.137, 6.885], [4.532, 0.9, 12.798], [8.721, 3.647, 7.235], [3.735, 7.748, 5.253], [1.744, 9.498, 9.659], [0.486, 8.895, 5.628], [9.985, 2.027, 10.091], [10.172, 7.136, 11.397], [1.92, 6.02, 6.433], [4.563, 8.34, 8.066], [9.436, 4.476, 10.415], [1.916, 9.595, 5.183], [7.077, 3.449, 9.697], [0.292, 7.362, 5.059], [4.31, 8.329, 11.24], [7.418, 3.989, 12.842], [8.717, 0.44, 5.76], [3.476, 9.358, 5.634], [0.119, 4.393, 5.476], [10.071, 3.192, 6.47], [9.799, 3.144, 11.272], [9.642, 1.796, 5.758], [0.574, 0.648, 8.258], [3.049, 9.168, 11.825], [2.034, 3.525, 16.285], [7.617, 4.578, 14.282], [8.234, 5.179, 7.372], [8.294, 9.074, 11.589], [5.866, 0.78, 7.261], [6.121, 6.426, 21.928], [7.48, 9.854, 17.516], [4.372, 7.539, 21.637], [5.915, 7.625, 17.942], [6.12, 5.052, 23.4], [2.614, 2.216, 17.651], [0.874, 3.762, 23.028], [-0.348, 9.036, 19.073], [2.623, 5.053, 23.399], [6.081, 6.286, 19.819], [7.873, 9.012, 23.024], [2.642, 5.527, 16.962], [0.875, 10.267, 21.442], [4.493, 4.266, 16.417], [7.961, 5.554, 19.177], [9.321, 0.927, 19.725], [2.621, 6.426, 21.926], [2.622, 10.302, 23.4], [9.622, 1.179, 21.924], [9.622, 5.055, 23.401], [2.622, 2.612, 23.455], [6.122, 7.862, 23.453], [0.85, 10.759, 19.203], [0.874, 5.016, 21.444], [1.032, 7.487, 18.91], [9.891, 6.256, 19.83], [4.986, 4.949, 13.962], [9.191, 3.825, 19.249], [4.73, 9.299, 17.462], [7.87, 5.017, 21.446], [7.873, 3.762, 23.028], [4.39, 1.274, 17.867], [9.622, 2.614, 23.452], [2.621, 7.861, 23.451], [4.372, 2.29, 21.638], [9.622, 7.865, 23.452], [1.912, 7.549, 16.996], [6.001, 8.936, 19.612], [7.916, 7.535, 18.584], [7.871, 10.266, 21.44], [6.128, 7.216, 15.997], [0.834, 2.422, 18.677], [2.902, 3.979, 18.792], [2.328, 9.135, 19.042], [7.872, 7.541, 21.637], [2.666, 1.061, 19.842], [7.371, 2.074, 17.29], [6.06, 0.62, 16.979], [2.509, 5.584, 15.008], [6.355, 0.973, 19.762], [7.743, 2.332, 19.185], [6.122, 1.176, 21.928], [0.769, 5.49, 17.84], [1.62, 0.421, 17.256], [9.622, 10.305, 23.394], [0.873, 9.012, 23.024], [4.372, 10.264, 21.443], [0.874, 2.293, 21.637], [7.981, 9.426, 19.389], [0.689, 4.333, 19.429], [4.373, 5.014, 21.442], [6.123, 2.612, 23.454], [6.123, 10.303, 23.399], [4.373, 9.01, 23.027], [2.347, 6.298, 19.855], [7.872, 2.293, 21.637], [2.622, 1.176, 21.928], [3.488, 3.848, 14.727], [0.872, 7.542, 21.636], [4.68, 4.82, 19.379], [9.621, 6.427, 21.928], [4.373, 3.761, 23.026], [4.341, 6.282, 17.988], [3.194, 3.5, 12.316], [4.324, 10.19, 19.403], [5.794, 0.401, 15.038], [7.34, 5.203, 17.376], [4.075, 6.857, 11.762], [3.584, 1.848, 15.026], [9.687, 3.294, 15.881], [7.983, 8.757, 14.626], [2.829, 9.325, 16.781], [1.289, 7.648, 13.87], [1.715, 5.959, 9.717], [4.69, 5.041, 12.038], [3.367, 9.77, 14.836], [6.2, 5.285, 15.705], [6.349, 3.774, 19.465]]}, "run_times": ["melt and quench of 2 cells with the learned potential PET-MAD, 64 runs (160 atoms): 2,066 to 4,854 s each on 4 vCPUs (AMD EPYC, Intel Xeon).", "r²SCAN relaxation, 127 runs (160 atoms): 124 to 1,353 s each on 16 vCPUs (AMD EPYC, Intel Xeon).", "HSE06 single point, 4 runs (160 atoms): 469 to 1,361 s each on 16 vCPUs (AMD EPYC, Intel Xeon)."]}